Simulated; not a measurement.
{"formula": "Pt5Se4", "space_group": "P2_1/c", "property": "a calculation that gave no result", "of": {"calculation": "HSE06 with spin–orbit coupling"}, "method": {"name": "HSE06 with spin–orbit coupling, for the crystal as relaxed in r²SCAN", "program": "dft"}, "structure": {"cell": {"a": 6.622, "b": 4.647, "c": 11.211, "beta": 101.6}, "sites": [["Pt", "2a", 0, 0, 0], ["Pt", "4e", 0.2231, 0.1616, 0.673], ["Pt", "4e", 0.3315, 0.6684, 0.0023], ["Se", "4e", 0.0886, 0.1351, 0.3622], ["Se", "4e", 0.4861, 0.5399, 0.3559]], "relaxed_in": "r²SCAN", "starting_structure": "a measured one from the Crystallography Open Database"}, "ground_state": {"method": "r²SCAN", "program": "dft", "energy_above_hull_meV_per_atom": 0, "magnetic_order": "none"}, "notes_on_the_results": {"notes": ["The run with spin–orbit coupling didn't finish."]}, "run_times": {"this_calculation": ["r²SCAN+SOC single point with band energies (18 atoms, 80 k-points, with a search for the band edges over many further k-points): 46 min on 16 vCPUs (AMD EPYC).", "HSE06+SOC single point with band energies, unfinished (18 atoms, 50 k-points, bands at 5 k-points): 10 h on 32 vCPUs (AMD EPYC).", "Together these used 332 vCPU-hours."]}}